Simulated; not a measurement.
{"formula": "Ca2NiCoN2", "space_group": "Pmmm", "property": "Raman spectrum", "method": {"name": "harmonic modes at Γ, from force constants by displacements in r²SCAN", "program": "The DFT code, with our own scripts for the modes and their symmetries", "known_error": "In our tests on 11 magnets with a gap, ten of them with a U, half of 62 measured Raman lines were met within 1.2%, and nine in ten within 3.8%."}, "notes": ["Scattering by magnons is left out.", "The remaining notes are on the crystal's structure and ground state.", "r²SCAN can choose the wrong magnetic order, or give one to a crystal that really has none."], "caution": "Some of these results are doubtful; see the notes after them.", "structure": {"cell": {"a": 3.55, "b": 3.547, "c": 7.036}, "sites": [["Ca", "2q", 0, 0, 0.2486], ["Ni", "1f", 0.5, 0.5, 0], ["Co", "1h", 0.5, 0.5, 0.5], ["N", "1b", 0.5, 0, 0], ["N", "1g", 0, 0.5, 0.5]], "relaxed_in": "r²SCAN", "starting_structure": "a calculated one from the Open Quantum Materials Database"}, "values": {"lines_allowed_by_symmetry": 3, "strongest_line_cm-1": null, "strongest_line_percent_of_area": null, "strongest_line_efficiency_1e-9_per_cm_per_sr": null, "total_efficiency_1e-9_per_cm_per_sr": null, "lines": [{"frequency_cm-1": 173, "symmetry": "B2g", "kinetic_energy_and_motion": "Ca 100%"}, {"frequency_cm-1": 175, "symmetry": "B3g", "kinetic_energy_and_motion": "Ca 100%"}, {"frequency_cm-1": 304, "symmetry": "Ag", "kinetic_energy_and_motion": "Ca 100%"}], "optical_modes_by_where_symmetry_allows_them": {"Raman": "Ag + B2g + B3g", "infrared": "4B1u + 4B2u + 4B3u"}}, "ground_state": {"method": "r²SCAN", "program": "dft", "energy_above_hull_meV_per_atom": 0, "magnetic_order": "antiferromagnetic"}, "notes_on_the_results": {"notes": ["The lines' areas aren't calculated. The DFT code gives a magnet's only in a GGA, and in PBEsol without a U this one has no gap, or almost none.", "Its harmonic spectrum, by frozen waves, isn't settled, since shifts of the atoms by about 0.003 Å changed the energy or the moments by more than harmonic forces allow. So its stability isn't known, and the same may have spoilt the numbers here.", "The remaining notes are on the crystal's structure and ground state.", "In its magnetic order, a distortion shifts atoms by up to 0.01 Å, which is averaged out in the structure that is given.", "Calculated moments can open a gap as narrow as this crystal's in one that is really a metal, as r²SCAN's do in TaSe₂, though a real gap may also be wider."]}, "run_times": {"this_property": ["r²SCAN finite-difference Γ-point phonons with their ground state (24 atoms, 128 k-points, spin-polarised): 2.5 h on 16 vCPUs (Intel Xeon).", "PBEsol single point (24 atoms, 36 k-points, spin-polarised): 39 s on 4 vCPUs (Intel Xeon).", "Together these used 39 vCPU-hours."]}}